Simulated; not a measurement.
{"formula": "Ba5SrCa5", "space_group": "P-6m2", "property": "magnetic ground state among collinear orders", "method": {"name": "r²SCAN", "program": "dft", "known_error": "On metals with no moment on V to Ni or in an f shell in our tests, it told rightly whether a magnet has a net moment or is an antiferromagnet in 4 of 7, gave moments to 7 of 18 that have no magnetic order, and made weak magnets' moments several times too large. Its competing phases and elements may have used any of our builds. Put on one zero, their energies agreed within 0.13 meV per atom in nine of ten, but about one magnetic run in fifty ended in another state."}, "notes": ["The moments are spins alone, and a site's is that within a sphere whose radius is about 0.4 of its atom's shortest bond.", "A label such as Ba1 counts that element's sites, in the structure's order."], "caution": "Some of these results are doubtful; see the notes after them.", "structure": {"cell": {"a": 7.388, "c": 13.482}, "sites": [["Ba", "1a", 0, 0, 0], ["Ba", "2h", "1/3", "2/3", 0.3215], ["Ba", "2i", "2/3", "1/3", 0.1915], ["Sr", "1c", "1/3", "2/3", 0], ["Ca", "2g", 0, 0, 0.271], ["Ca", "3k", 0.8313, 0.1687, 0.5]], "relaxed_in": "r²SCAN", "starting_structure": "a calculated one from the Alexandria database"}, "values": {"magnetic_order": "antiferromagnetic", "kind_of_order_is_decided_in_this_method": true, "net_moment_μB_per_formula_unit": 0.0}, "ground_state": {"method": "r²SCAN", "program": "dft", "energy_above_hull_meV_per_atom": 75}, "notes_on_the_results": {"notes": ["By their coarse meshes of k-points, the list's energies can be several meV off.", "Spins are parallel out to 12.80 Å, and opposed in all of the Ba1–Ba1 pairs at 13.48 Å and in all of the Sr–Sr pairs at 13.48 Å. The spins form alternating (001) layers, 13.5 Å apart. DFT often gives a metal weak moments that the real one lacks, so this one's may not be real.", "This is the lowest state found from five collinear starts. The list's distances and energies, per magnetic atom, are from rougher runs with fewer k-points, on the structure relaxed from parallel spins. With the two compared states relaxed and with the full k-points, this state lies 19.2 meV per magnetic atom below parallel spins. The list leaves out the state without moments, which lies at +178. The atoms that count as magnetic here are 1/5 of the Ba and all of the Sr."]}}